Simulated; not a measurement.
{"property": "core-level binding energies and their shifts (XPS)", "surface": "bare α-Al₂O₃(0001)", "species": "SiMe3(NMe2) ((dimethylamino)trimethylsilane), adsorbed whole. Its N is bonded to 1 Al of the surface.", "structure_from": "r²SCAN+rVV10 in our DFT code relaxed it, after a search with a learned potential. It's the lowest structure found in which the adsorbate stays whole, and its reactions, which may lead lower, weren't searched for. In that functional it lies at -2.36 eV from the clean slab and the free adsorbate.", "series": ["Core levels after adsorption of trimethylsilyl compounds, Me3SiX, on bare α-Al₂O₃(0001), changing the group X", "Core levels after adsorption of SiMe3(NMe2) on bare oxides, changing the oxide", "Core levels after adsorption of SiMe3(NMe2) on bare Al₂O₃, changing its form and face", "Core levels after adsorption of SiMe3(NMe2) on α-Al₂O₃(0001), changing how the surface is ended"], "slab": "The slab was cut from the bulk crystal, with 4 Al–O₃–Al layers, of which the lowest is held. Its back is bare and relaxed. Here its cell has 56 Al, 84 O, Si, 5 C, 15 H and N in all, on 1.37 nm², which makes 0.73 of the added species per nm².", "definition": "A binding energy is the energy that takes one electron out of that atom's core shell, with the other electrons relaxed and the nuclei held, as in the main line of an X-ray photoelectron spectrum (XPS). It counts from the clean face's vacuum level, with the substrate's own lines held where they are on the clean face, as spectra are aligned in practice. A measured spectrum counts from the sample's Fermi level, and so lies several eV lower, so it's the distances between the lines here, the substrate's included, that compare with one. A shift is this line less the other, so that a positive one is a higher binding energy. Its initial-state part is the change in the depth of the shell's Kohn–Sham level without a hole, and its final-state part is the rest, which is negative where the hole is better screened. Satellites, multiplets and vibrations are left out.", "method": "Plane-wave PAW DFT in VASP 6.6.1, in r²SCAN, HSE06 and PBEsol, all on that one structure, with a cutoff of 450 eV, real-space projectors, Gaussian smearing of 0.05 eV, the Γ point, and the Coulomb kernel cut off across the vacuum. The PAW files are Al_GW, O, Si_GW, C, H and N_GW. Each energy is the difference of two self-consistent total energies, with and without the hole (ΔSCF). The hole is spherical and has no spin, and the rest of the core is frozen. The runs have no spin. The electron leaves the slab. Our own classical correction turns the thin slab, with a hole in every cell, into a thick solid with one hole. It treats the hole as a charge in a layered dielectric (after Komsa and Pasquarello, Phys. Rev. Lett. 110, 095505, 2013), whose permittivity is the slab's own answer to a field in r²SCAN. With a hole the bands' fillings are held, with few or no empty bands, so VASP's warnings of too few bands and of their order are expected. The energy is minimised until a step gains under 3 meV, or for at most 16 steps (twice, if those still gain over 30), in PBEsol from the ground state's orbitals, and then in each other functional from the last one's. That aims at the state which grows out of the ground state, though where the hole pulls an empty level down, electrons can drift into it. Charges are Bader's, from critic2, and count the hole's own. They're only a rough guide to a shift, since a hole makes its atom's basin swell, and the border between two atoms of one element moves easily. So a species' gain of Bader electrons overstates what the hole draws from the slab, most of all where its atom is bonded to the surface. A bond here is a distance within about 0.4 Å of the sum of two covalent radii.", "scale": "The calculation gives only differences, so each functional is made to match one measured line of each element, which no shift depends on: Si 2p3/2 at 107.1 eV in SiH4 gas (our estimate from the 107.3 eV that Ozaki et al., 2016 give for Si 2p, which we take for the doublet's centre); N 1s at 405.52 eV in NH3 gas (as given by Jana and Herbert, 2023); C 1s at 290.84 eV in CH4 gas (as given by Wang and Chong, 2025); Al 2p3/2 at 72.7 eV from the Fermi level in aluminium (as given by Preobrajenski et al., 2021), with HSE06 made to match r²SCAN on AlCl3 gas instead; O 1s at 539.9 eV in H2O gas (as given by Ozaki et al., 2016). ", "known_errors": "Our lab check was on OH, water and small molecules on oxides, half of them on TiO₂. r²SCAN missed 14 measured shifts between two lines of one element in one sample by 0.30 eV on average, or 11% of their mean size (HSE06 by 0.31 eV and PBEsol by 0.29 eV), and by 1.1 at most, and had the right sign in 14 of the 14 of 0.2 eV or more. It missed 4 distances between lines of unlike elements by 0.34 eV on average, or 0.16% (HSE06 by 0.26 eV and PBEsol by 0.53 eV), and by 0.5 at most. That met our own marks. It had no case like this one, with such a species on this sort of substrate, so these values' errors may be larger. The scale of Al is set in a metallic crystal, and carries over to other materials less well. On such scales r²SCAN's binding energies of gases were off from measurements by -0.1 to +0.1 eV for Sn, -1.2 to -0.3 eV for Ti, -1.1 to -0.3 eV for Cr, +0.3 to +0.4 eV for Fe and +0.2 to +0.9 eV for Co (at most 0.3%), and no other element was tested. A distance between such a line and another element's has that error too, and shifts between like compounds should be surer. On the molecules by which we chose the PAW files, r²SCAN's shifts differed on average from those of all-electron PySCF, whose whole core relaxes, by 0.18 eV for Si (7%; 6 molecules; 0.11 eV in the final-state part alone), 0.04 eV for N (1%; 8 molecules; 0.02 eV in the final-state part alone), 0.05 eV for C (1%; 10 molecules; 0.03 eV in the final-state part alone), 0.15 eV for Al (6%; 6 molecules; 0.09 eV in the final-state part alone) and 0.03 eV for O (2%; 8 molecules; 0.05 eV in the final-state part alone). In tests on a few insulators and semiconductors, a line moved by 0.03 eV on average and 0.16 at most with the holes twice as far apart, at the same coverage (21 holes, in PBEsol); by 0.03 eV on average and 0.10 at most with a thicker slab (9 holes, in PBEsol); by 0.01 eV on average and 0.08 at most with a finer k-mesh (15 holes, in PBEsol); by 0.03 eV on average and 0.13 at most with a cutoff of 600 eV and exact projectors (9 holes, in r²SCAN). Between our thin slabs of one compound, the distance of the substrate's own lines from each other varies by up to about 0.4 eV (0.7 in SrTiO₃). No shift of a surface species from a free molecule was checked against measurements, and such a one also has the error of the face's vacuum level. The lines are for this coverage, and include the field of the species in the other cells. In three PBEsol tests outside metals, a quarter of the coverage moved a line by 0.14 to 0.37 eV, or 14 to 27% of the species' change to the vacuum level. A line also depends on its structure: bonds 0.02 Å shorter moved one molecule's Hf 4f by 0.22 eV.", "substrate": {"about": "Its own lines are of a hole on one atom near the clean slab's middle, which is only 3 Å under its outermost atoms, moved by their initial-state shifts to the mean of that element's atoms there.", "binding_energy_eV": {"Al 2p3/2": {"r²SCAN": 78.69, "HSE06": 78.57, "PBEsol": 78.47}, "O 1s": {"r²SCAN": 535.34, "HSE06": 535.24, "PBEsol": 535.46}}, "electronic_permittivity_in_the_slab's_middle_in_r²SCAN": 3.2, "change_of_the_vacuum_level_from_the_clean_face's_in_r²SCAN_eV": -0.67}, "lines": [{"line": "Si 2p3/2", "atom": "Si1", "which_is": "Si in SiMe3(NMe2), bonded to N and 3 C", "atoms_like_it_with_itself": 1, "bond_lengths_ang": {"N": [1.83], "C": [1.85, 1.86, 1.87]}, "height_over_the_clean_face's_outermost_heavy_atom_ang": 3.3, "binding_energy_eV": {"r²SCAN": 106.2, "HSE06": 106.24, "PBEsol": 106.17}, "shifts": [{"from": "free SiMe3(NMe2)'s Si bonded to N and 3 C", "eV": {"r²SCAN": 0.35, "HSE06": 0.36, "PBEsol": 0.32}, "initial-state_part_in_r²SCAN_eV": 1.14, "final-state_part_in_r²SCAN_eV": -0.79}], "in_r²SCAN": {"bader_charge_without_and_with_the_hole_e": [2.84, 2.04], "species'_gain_of_bader_electrons_with_the_hole": 0.08, "correction_for_the_hole's_images_already_included_eV": 2.7}}, {"line": "N 1s", "atom": "N2", "which_is": "N in SiMe3(NMe2), bonded to 2 C and Si, and to Al of the surface", "atoms_like_it_with_itself": 1, "bond_lengths_ang": {"C": [1.49, 1.49], "Si": [1.83], "surface Al": [1.99]}, "height_over_the_clean_face's_outermost_heavy_atom_ang": 2.3, "binding_energy_eV": {"r²SCAN": 404.9, "HSE06": 404.97, "PBEsol": 405.02}, "shifts": [{"from": "free SiMe3(NMe2)'s N bonded to 2 C and Si", "eV": {"r²SCAN": 1.17, "HSE06": 1.2, "PBEsol": 1.13}, "initial-state_part_in_r²SCAN_eV": 2.17, "final-state_part_in_r²SCAN_eV": -1.0}], "in_r²SCAN": {"bader_charge_without_and_with_the_hole_e": [-1.58, -1.37], "species'_gain_of_bader_electrons_with_the_hole": 0.11, "correction_for_the_hole's_images_already_included_eV": 2.6}}, {"line": "C 1s", "atom": "C3", "which_is": "C in SiMe3(NMe2), bonded to 3 H and N", "atoms_like_it_with_itself": 2, "bond_lengths_ang": {"H": [1.09, 1.09, 1.09], "N": [1.49]}, "height_over_the_clean_face's_outermost_heavy_atom_ang": 2.7, "binding_energy_eV": {"r²SCAN": 291.05, "HSE06": 291.08, "PBEsol": 291.0}, "shifts": [{"from": "free SiMe3(NMe2)'s C bonded to 3 H and N", "eV": {"r²SCAN": -0.11, "HSE06": -0.09, "PBEsol": -0.14}, "initial-state_part_in_r²SCAN_eV": 0.87, "final-state_part_in_r²SCAN_eV": -0.98}], "in_r²SCAN": {"bader_charge_without_and_with_the_hole_e": [0.28, -0.81], "species'_gain_of_bader_electrons_with_the_hole": 0.09, "correction_for_the_hole's_images_already_included_eV": 2.6}}, {"line": "C 1s", "atom": "C4", "which_is": "C in SiMe3(NMe2), bonded to 3 H and Si", "atoms_like_it_with_itself": 3, "bond_lengths_ang": {"H": [1.09, 1.09, 1.09], "Si": [1.86]}, "height_over_the_clean_face's_outermost_heavy_atom_ang": 3.0, "binding_energy_eV": {"r²SCAN": 289.42, "HSE06": 289.45, "PBEsol": 289.45}, "shifts": [{"from": "free SiMe3(NMe2)'s C bonded to 3 H and Si", "eV": {"r²SCAN": -0.25, "HSE06": -0.25, "PBEsol": -0.29}, "initial-state_part_in_r²SCAN_eV": 0.62, "final-state_part_in_r²SCAN_eV": -0.87}], "in_r²SCAN": {"bader_charge_without_and_with_the_hole_e": [-0.78, -1.43], "species'_gain_of_bader_electrons_with_the_hole": 0.07, "range_of_the_like_atoms'_initial-state_shifts_from_this_one_eV": [-0.07, 0.33], "correction_for_the_hole's_images_already_included_eV": 2.66}}, {"line": "Al 2p3/2", "atom": "Al5", "which_is": "surface Al bonded to 3 O, and to N of the species", "atoms_like_it_with_itself": 1, "bond_lengths_ang": {"O": [1.73, 1.73, 1.73], "species N": [1.99]}, "height_over_the_clean_face's_outermost_heavy_atom_ang": 0.4, "binding_energy_eV": {"r²SCAN": 78.14, "HSE06": 78.07, "PBEsol": 78.04}, "shifts": [{"from": "the substrate's own line", "eV": {"r²SCAN": -0.55, "HSE06": -0.5, "PBEsol": -0.44}, "initial-state_part_in_r²SCAN_eV": -0.79, "final-state_part_in_r²SCAN_eV": 0.24}], "in_r²SCAN": {"bader_charge_without_and_with_the_hole_e": [2.46, 2.92], "correction_for_the_hole's_images_already_included_eV": 2.34}}], "agreement_of_the_functionals": {"shifts_whose_sign_they_agree_on": 4, "shifts_whose_sign_they_disagree_on": 0, "other_shifts_within_0.1_eV_of_zero_in_one_or_more": 1, "their_mean_span": "0.07 eV, or 13% of the shifts' mean size"}, "clean_face's_top_atoms'_binding_energies_in_r²SCAN_eV": ["Al bonded to 3 O, 0.0 Å deep: 79.04", "Al bonded to 6 O, 1.0 Å deep: 78.19", "Al bonded to 6 O, 1.3 Å deep: 78.65"], "structure": {"about": "In Å, with z along the outward normal. The atoms with lines are numbered, and the rest of the species and the slab's nearest atoms follow.", "cell_ang": [[12.576, 0.0, 0.0], [-6.288, 10.891, 0.0], [0.0, 0.0, 23.0]], "atoms": ["Si1 0.00 0.00 0.00", "N2 -0.27 1.52 -0.98", "C3 0.78 2.53 -0.67", "C4 -1.36 -1.20 -0.38", "Al5 -0.24 1.33 -2.96", "H -1.38 -1.48 -1.43", "H -1.21 -2.11 0.21", "H -2.35 -0.80 -0.11", "C 1.68 -0.67 -0.41", "H 1.81 -1.63 0.08", "H 2.48 -0.01 -0.06", "H 1.80 -0.82 -1.49", "C -0.07 0.47 1.81", "H 0.70 1.18 2.10", "H 0.10 -0.44 2.39", "H -1.04 0.86 2.12", "C -1.61 2.11 -0.68", "H -2.39 1.43 -1.00", "H -1.72 3.04 -1.23", "H -1.69 2.32 0.39", "H 1.76 2.13 -0.91", "H 0.74 2.81 0.39", "H 0.62 3.42 -1.29", "O 1.30 0.75 -3.49", "O -0.50 2.95 -3.51", "O -1.51 0.29 -3.49", "O 2.95 -1.28 -3.48", "O -2.24 -2.35 -3.48", "O 0.38 -1.67 -3.46", "O 2.06 3.38 -3.47", "O -3.15 2.30 -3.47", "Al -1.12 -1.22 -4.35", "O 0.44 5.40 -3.47", "O -2.43 4.92 -3.47", "Al 2.43 1.85 -4.34", "Al -2.01 3.39 -4.35", "Al 1.54 -0.71 -4.62", "Al -3.83 -1.78 -3.38", "O -0.02 -0.30 -5.65", "O 1.08 2.34 -5.65", "O -1.76 1.97 -5.65", "Al 4.26 -0.22 -3.38", "Al -2.90 0.82 -4.61", "Al 0.65 3.90 -4.62", "Al 0.66 -3.33 -3.41", "O -4.10 -0.11 -3.47", "O 3.96 1.44 -3.47"]}, "run_times": ["the ground state of a slab in VASP, in PBEsol and then r²SCAN and then HSE06, with its answer to a field (162 atoms): 1,802 s on 16 vCPUs (AMD EPYC).", "a core hole of a slab in VASP, in PBEsol and then r²SCAN and then HSE06, 5 runs (162 atoms): 890 to 1,160 s each on 16 vCPUs (AMD EPYC, Intel Xeon)."]}